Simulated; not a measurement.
{"formula": "LiUO2(AsO4)·4H2O", "space_group": "P4/n", "property": "lattice thermal conductivity", "of": {"temperature_K": 600}, "method": {"name": "the phonons' Boltzmann equation with three-phonon, four-phonon and isotope scattering, and wave-like tunnelling between branches, on forces from r²SCAN+rVV10", "program": "The DFT code, phono3py 4.13 and FourPhonon 1.3, with our own scripts for the force constants", "known_error": "In our tests near 300 K, some in PBEsol, crystals that were too anharmonic for this method or had imaginary modes came out at 0.3 to 4 times the measured value."}, "notes": ["An element's sites are numbered in the order in which the structure lists them.", "Wavevectors q are in the reciprocal axes of the conventional cell.", "The vibrations are calculated without spin–orbit coupling, which can shift them with such heavy atoms.", "The remaining notes are on the crystal's structure and ground state.", "Where empty 5f levels set the gap, that in r²SCAN+rVV10 can be far narrower than a hybrid functional's, and we haven't tested it against measurement.", "With spin–orbit coupling a gap in r²SCAN+rVV10 is usually too narrow, so it needn't be nearer the real one than the gap without."], "caution": "Some of these results are doubtful; see the notes after them.", "values": {"conductivity_W_per_m_K": null}, "structure": {"origin_choice": 2, "cell": {"a": 6.993, "c": 9.052}, "sites": [["Li", "2a", 0.25, 0.75, 0], ["U", "2c", 0.25, 0.25, 0.3889], ["H", "8g", 0.0807, 0.1087, 0.8918], ["H", "8g", 0.0717, 0.8376, 0.2229], ["As", "2b", 0.25, 0.75, 0.5], ["O", "2c", 0.25, 0.25, 0.1914], ["O", "2c", 0.25, 0.25, 0.5863], ["O", "8g", 0.0283, 0.8052, 0.1231], ["O", "8g", 0.0713, 0.6824, 0.6134]], "relaxed_in": "r²SCAN+rVV10", "starting_structure": "a measured one, of the deuterated compound, from the Crystallography Open Database"}, "ground_state": {"method": "r²SCAN+rVV10", "program": "dft", "energy_above_hull_meV_per_atom": 0, "magnetic_order": "none"}, "notes_on_the_results": {"notes": ["The conductivity isn't settled, since the calculation gives its phonons a mean width of 28.0% of their frequencies, counting none as over 100%, which is too wide for the method, whose limit is 8%. That width may be the method's error, since the crystal has stiff bonds, with phonons up to 3544 cm⁻¹, and where such bonds swing, as in a molecular ion, this method can overstate four-phonon scattering. Without four-phonon scattering, whose calculated rates are unsure once they are so high, the mean width would be 7.7%. The fitted force constants give no imaginary phonon.", "Much of the heat would pass by tunnelling between modes, which this method overestimates in a crystal of weakly bound layers, chains or molecules. The solution itself came to 2.16 W/(m K), as a mean over directions. That and the figures below may be far off, and count as no values. In our tests, crystals that were too anharmonic mostly came out at 0.4 to 0.9 times their measured conductivities, but CuI at 4 times. The force constants were fitted to the forces in 36 randomly displaced supercells, with Born charges found by perturbation theory with r²SCAN.", "By direction, the solution came to 2.22 W/(m K) in the plane of a and b, and 2.06 along c. The lowest isn't settled, since much of it is tunnelling between modes, which this method overestimates across weakly bound layers or chains.", "The heat capacity is 2.94 MJ/(m³ K). In displacements as large as classical thermal motion's, the cubic forces are 26% of the harmonic ones. The strongest bonds set that figure, which says little of a loosely held atom. Over all the modes, most of which carry little heat, the phonons' widths are on average 28.0% of their frequencies, and would be 7.7% without four-phonon scattering. Four-phonon collisions make 41% of the scattering of those that carry the heat.", "Half of the heat is carried by phonons below 46 cm⁻¹, and nine tenths below 127, in a spectrum that reaches 3544 and whose widest gap runs from 1712 to 3390. Half is carried by free paths of over 4.9 nm, in modes that hold 1.2% of the heat capacity. Half is carried by phonons that are faster than 2.1 km/s, and half by those that live longer than 2.1 ps. These medians follow whichever modes still carry the heat, so more scattering can raise them.", "By frequency, in steps of 20 cm⁻¹ from zero, the shares of the heat are 11, 17, 39, 14, 5, 3, 3, 2, 1 and 1%, with 5% above 200. By branch, counted from the lowest at each wavevector, the first 6 carry 13, 25, 22, 8, 2 and 4%, and the other 120 together 25%.", "These are the 8 modes with the largest shares of the heat on this mesh of 125 wavevectors, each with its number of equivalent wavevectors, its frequency, speed and lifetime, and their joint share: branch 2 at q = (1/5, 1/5, 1/5), ×8, 41 cm⁻¹, 3.0 km/s, 4.0 ps, 5.8%; branch 3 at q = (1/5, 0, 1/5), ×8, 42 cm⁻¹, 2.9 km/s, 3.0 ps, 4.4%; branch 2 at q = (1/5, 0, 1/5), ×8, 23 cm⁻¹, 1.8 km/s, 7.0 ps, 4.0%; branch 2 at q = (1/5, 1/5, 2/5), ×8, 42 cm⁻¹, 2.8 km/s, 3.8 ps, 4.0%; branch 2 at q = (1/5, 0, 0), ×4, 19 cm⁻¹, 2.1 km/s, 7.9 ps, 3.9%; branch 3 at q = (0, 0, 1/5), ×2, 23 cm⁻¹, 2.7 km/s, 10 ps, 3.1%; branch 3 at q = (1/5, 0, 0), ×4, 42 cm⁻¹, 3.1 km/s, 2.8 ps, 3.0%; branch 1 at q = (1/5, 0, 1/5), ×8, 20 cm⁻¹, 1.7 km/s, 5.8 ps, 2.9%. The modes nearest Γ also stand for the longer waves that the mesh misses, so their shares, and those of the lowest frequencies, depend on the mesh. The four-phonon rates are sampled at random, so the lifetime and share of a mode that is scattered mostly that way can be far off.", "It would be 22% higher without four-phonon scattering, the same with one isotope of each element, and the same by relaxation times, which treat every collision as resisting the flow. Tunnelling between modes gives 75% of it, or 1.6 W/(m K), which is left out of the shares of the heat above. Our own correction for the longest sound waves, which phono3py's mesh samples poorly, gives 3% of the conductivity. In grains of 100 nm, whose walls scatter every phonon, it is 2.13 W/(m K), or 99% as much. That includes 1.6 W/(m K) of tunnelling, which was calculated again with the walls' scattering added to the modes' widths. Of the heat in those grains, tunnelling aside, half is carried below 46 cm⁻¹ and nine tenths below 133, and the lowest three branches carry 59%. Tunnelling isn't calculated again for the mean values without four-phonon scattering and with one isotope of each element, but is held at 1.6 W/(m K).", "By the fitted force constants, the lowest optical mode at Γ is 47 cm⁻¹, moving the atoms mostly perpendicular to c, with 66% of its kinetic energy on U, 21% on O and 13% on As; and the lowest mode of the waves that double the cell, at Z, is 17 cm⁻¹, moving the atoms mostly perpendicular to c, with 57% of its kinetic energy on U, 24% on O (15% on O4) and 19% on As. Under 40 cm⁻¹ the fit can be off by tens of cm⁻¹, and can hide a weak instability. A mode can be low because its atoms are heavy, so these shares needn't show which atom is held most loosely.", "At 600 K its phonons are strongly damped. Heat then also shifts their frequencies, which is left out, and can change the value by a third or more. The widths and the four-phonon share may be too high, and the conductivity too low, since the crystal has stiff bonds, with phonons up to 3544 cm⁻¹, and where such bonds swing, as in a molecular ion, this method can overstate four-phonon scattering. Hydrogen's zero-point motion is large, and its effect on the force constants is left out. In our test, r²SCAN gave LiH 1.5 times its measured conductivity, and NaH 3 times a pressed pellet's.", "A separate calculation of its harmonic spectrum, by frozen waves, found no imaginary mode at its own wavevectors."]}, "run_times": {"this_property": ["Drawing of randomly displaced supercells: 3 s on 4 vCPUs (AMD EPYC).", "r²SCAN+rVV10 single point, 40 runs: from 12 s (126 atoms, 4 k-points) to 45 s (210 atoms, 6 k-points) on 16 vCPUs (AMD EPYC), summing to 15 min.", "r²SCAN DFPT permittivity and Born charges with their ground state (42 atoms, 36 k-points, 144-point k-mesh for the field's response in a reduced basis): 5.1 min on 16 vCPUs (AMD EPYC).", "phono3py and FourPhonon, phonon Boltzmann transport with three-phonon scattering and randomly sampled four-phonon processes, after a fit of force constants to given forces (42 atoms, 125 three-phonon q-points): 7.0 min on 16 vCPUs (AMD EPYC).", "Together these used 7.3 vCPU-hours."]}}